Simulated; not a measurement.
{"formula": "VFe4Ge", "space_group": "C2/m", "property": "orbital make-up of the electronic states", "method": {"name": "r²SCAN, with Löwdin's projections of the states", "program": "our DFT code", "known_error": "In our tests on 61 crystals, our DFT code and VASP agreed within 0.05 eV on a centre and 1 point on a share nine times in ten, but another choice of orbitals often changes a share by 10 to 60% of itself, and typically moves a centre by 0.1 eV, or by 0.3 for an early metal's d and 0.7 for a metal's p."}, "notes": ["Our DFT code projects the states on free atoms' orbitals, made orthogonal by Löwdin's method, and our own script averages over energy, so counts and shares are approximate.", "A shell's centre is the mean energy of the middle 80% of its filled states, over all its element's atoms, and its marks are the means around their 10% and 90% points. Its count includes its share of the bonds, so a formally empty shell has one too.", "Energies are from the Fermi level, and states are counted down to −12 eV, or −17 for V 3d, Ge 4s and Ge 4p. A shell may have gaps between its marks, so its centre is a mean and needn't be a level. Weight in a distant band can pull a mark far out, and the centre too.", "Densities of states are of both spins, and are converged to about 5%, except beside narrow peaks and in dips. Those at the Fermi level are averaged over about 0.1 eV, so beside a steep edge they take in its tail.", "The rest of the states lies in shells that aren't named, such as most elements' outer s, or in no orbital, as between the atoms. Most metals' empty p shells aren't projected on, so their neighbours' counts and shares take in part of that weight.", "The remaining notes are on the crystal's structure and ground state.", "r²SCAN puts the magnetic metals Cr, Fe and Co too low in energy beside many of their compounds, so one that has been made can seem unstable, most of all where that element is among its competing phases.", "r²SCAN can give a metal moments that are too large, or that the real one lacks, and can choose the wrong order."], "structure": {"cell": {"a": 8.854, "b": 3.046, "c": 5.758, "beta": 108.7}, "sites": [["V", "2a", 0, 0, 0], ["Fe", "4i", 0.327, 0, 0.6677], ["Fe", "4i", 0.3314, 0, 0.1599], ["Ge", "2c", 0, 0, 0.5]], "relaxed_in": "r²SCAN", "starting_structure": "a calculated one from the Alexandria database"}, "values": {"filled_shells": {"V 3d": {"electrons_per_atom": 3.9, "centre_eV": -2.37, "lower_mark_eV": -4.4, "upper_mark_eV": -0.6}, "Fe 3d": {"electrons_per_atom": 6.8, "centre_eV": -2.7, "lower_mark_eV": -4.6, "upper_mark_eV": -0.9}, "Ge 4s": {"electrons_per_atom": 1.5, "centre_eV": -9.79, "lower_mark_eV": -11.7, "upper_mark_eV": -3.9}, "Ge 4p": {"electrons_per_atom": 3.3, "centre_eV": -4.47, "lower_mark_eV": -7.1, "upper_mark_eV": -1.4}}, "states_at_the_fermi_level_per_eV_per_atom": 0.62, "mean_states_per_eV_per_atom_in_ranges_from_the_fermi_level": {"−1.5 to 0 eV": 0.78, "−0.3 to 0 eV": 0.7, "0 to 0.3 eV": 0.55, "0 to 1.5 eV": 0.79}, "shares_at_the_fermi_level_percent": {"Fe 3d": 62, "V 3d": 20, "Ge 4p": 3, "Ge 4s": 1, "the rest": 13}, "states_at_the_fermi_level_per_eV_per_atom_of_its_element": {"V 3d": 0.75, "Fe 3d": 0.58, "Ge 4s": 0.05, "Ge 4p": 0.13}}, "ground_state": {"method": "r²SCAN", "program": "our DFT code", "energy_above_hull_meV_per_atom": 82, "magnetic_order": "ferrimagnetic"}, "notes_on_the_results": {"notes": ["Within 1.5 eV of the Fermi level the density of states, per eV and atom and averaged over about 0.1 eV, is highest (1.42) at the lower end of that range. Within 1.5 eV of the Fermi level it is lowest (0.45) at +0.40 eV."]}, "run_times": {"this_property": ["Our DFT code, r²SCAN single point with density of states (6 atoms, 1,008 k-points, 6,348-point k-mesh for the density of states, spin-polarised): 73 s on 16 vCPUs (AMD EPYC)."]}}